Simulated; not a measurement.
{"formula": "Ti5CuSn3", "space_group": "P6_3/mcm", "property": "relaxed structure and formation energy", "method": {"name": "r²SCAN", "program": "dft", "known_error": "On alloys and other crystals with few anions or none in our tests, it missed measured formation enthalpies by 0.05 eV per atom and volumes by 1.5% on average. Its competing phases and elements may have used any of our builds. Put on one zero, their energies agreed within 0.13 meV per atom in nine of ten, but about one magnetic run in fifty ended in another state."}, "notes": ["A learned potential took the relaxation's first steps, and DFT finished it. No distortion of lower symmetry was looked for, except any that an order of spins or orbitals brings, so the crystal may be unstable against one.", "The values with spin–orbit coupling rest on a further run, with no atom moved and the spins started along c. All the others leave it out.", "The hull is built from a list of measured and predicted phases of these elements, in the same method. Most of those were relaxed by a learned potential and then loosely by DFT, which in a few left the potential's cell as it was.", "In our tests the cohesive energies of 22 transition metals missed by 0.4 eV per atom on average, and a compound carries its elements' errors in proportion.", "The states at the Fermi level are averaged over about 0.1 eV.", "A label such as Ti1 counts that element's sites, in the structure's order.", "The formation energy is relative to ω-Ti (lower in r²SCAN than its usual form), fcc Cu and grey Sn.", "Our list of phases has no other structure of this formula, so none was compared.", "The relaxed crystal is itself among the listed phases, one from the Materials Project.", "r²SCAN puts grey tin, the reference for Sn, about 0.1 eV per atom too far below white tin, the metal (against the real difference in Mehl et al., arXiv:2010.07168). So a metal's formation energy can be about 0.1 eV too high for each Sn atom, as our fit to measured intermetallics also finds, with a wide scatter. That changes its energy above the hull only where elemental Sn is a competing phase.", "r²SCAN can give a metal moments that are too large, or that the real one lacks, and can choose the wrong order."], "values": {"formation_energy_eV_per_atom": -0.382, "energy_above_hull_meV_per_atom": 0, "cohesive_energy_eV_per_atom": 4.5, "band_gap_eV": 0.0, "states_at_fermi_level_per_eV_per_atom": 0.64, "unenhanced_sommerfeld_coefficient_mJ_per_K2_per_mol_of_atoms": 1.5, "density_g_per_cm3": 6.82, "volume_Å3_per_atom": 17.84, "magnetic_order": "ferromagnetic", "kind_of_order_is_decided_in_this_method": true, "net_moment_μB_per_formula_unit": 2.38, "formation_energy_with_spin_orbit_eV_per_atom": -0.382, "band_gap_with_spin_orbit_eV": 0.0, "states_at_fermi_level_with_spin_orbit_per_eV_per_atom": 0.64, "dimensions_of_bonding": 3, "is_polar": false, "nearest_neighbours_Å": {"Ti–Cu": 2.59, "Ti–Sn": 2.78, "Ti–Ti": 2.78}, "neighbours": {"Ti1": "8 Ti (2 at 2.78 and 6 at 3.33 Å) and 6 Sn at 2.90 Å", "Ti2": "2 Cu at 2.59 Å, 5 Sn (2 at 2.78, 1 at 2.85 and 2 at 2.94 Å) and 4 Ti at 3.33 Å", "Cu": "6 Ti at 2.59 Å and 2 Cu at 2.78 Å", "Sn": "9 Ti at 2.78 to 2.94 Å"}, "shortest_distances_of_other_pairs_Å": {"Sn–Sn": 3.37, "Cu–Sn": 3.42}, "lowest_mixture_of_other_formulas": [{"formula": "Ti10CuSn7", "space_group": "P-31m", "share_of_atoms": 0.667, "formation_energy_eV_per_atom": -0.398, "structure_is_by_analogy": true}, {"formula": "Ti2Sn", "space_group": "P6_3/mmc", "share_of_atoms": 0.222, "formation_energy_eV_per_atom": -0.382, "structure_is_from": "the Materials Project"}, {"formula": "TiCu2", "space_group": "Cmcm", "share_of_atoms": 0.111, "formation_energy_eV_per_atom": -0.129, "structure_is_from": "the Materials Project"}], "energy_above_that_mixture_meV_per_atom": -17}, "structure": {"cell": {"a": 8.164, "c": 5.563}, "sites": [["Ti", "4d", "1/3", "2/3", 0], ["Ti", "6g", 0.2671, 0, 0.25], ["Cu", "2b", 0, 0, 0], ["Sn", "6g", 0.6168, 0, 0.25]], "relaxed_in": "r²SCAN", "before_relaxation": {"source": "a calculated one from the Materials Project", "space_group": "P6_3/mcm", "cell": {"a": 8.169, "c": 5.568}, "sites": [["Ti", "4d", "1/3", "2/3", 0], ["Ti", "6g", 0.2669, 0, 0.25], ["Cu", "2b", 0, 0, 0], ["Sn", "6g", 0.6167, 0, 0.25]]}}, "run_times": {"relaxation_and_ground_state": ["The learned potential PET-MAD, first guess at the structure, which DFT may not use (18 atoms): 9 s on 4 vCPUs (Intel Xeon).", "r²SCAN single point, 18 runs: from 10 s (18 atoms, 175 k-points, light settings) to 30 min (36 atoms, 180 k-points, spin-polarised) on 4 vCPUs, summing to 91 min.", "r²SCAN single point, 2 runs (36 atoms, 126 k-points, spin-polarised, light settings): 5 to 6 s each on one H100 GPU.", "r²SCAN relaxation (18 atoms, 175 k-points, spin-polarised, 6 steps): 2.3 min on 4 vCPUs (Intel Xeon).", "r²SCAN relaxation, 2 runs (36 atoms, spin-polarised, 5 steps): 2.0 min (100 k-points) and 2.0 min (72 k-points) on 16 vCPUs (AMD EPYC).", "r²SCAN single point, 2 runs (18 atoms, 175 k-points, spin-polarised, light settings): 5.3 to 6.3 min each on 4 vCPUs (Intel Xeon Platinum 8488C).", "r²SCAN single point with band energies (18 atoms, 360 k-points, bands at 78 k-points, spin-polarised): 4 s on one H100 GPU.", "r²SCAN single point with density of states (18 atoms, 96 k-points, 768-point k-mesh for the density of states, spin-polarised): 25 s on 16 vCPUs (AMD EPYC).", "r²SCAN+SOC single point with density of states (18 atoms, 96 k-points, 768-point k-mesh for the density of states): 69 s on 16 vCPUs (AMD EPYC).", "Together these used 8.5 vCPU-hours and 15 s of an H100."]}}